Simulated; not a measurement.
{"formula": "PTeO5", "space_group": "Pnma", "property": "relaxed structure and formation energy", "method": {"name": "r²SCAN", "program": "our DFT code", "known_error": "On oxides and halides in our tests, it missed measured formation enthalpies by 0.07 eV per atom and volumes by 1% on average. Its competing phases and elements may have used any of our builds. Put on one zero, their energies agreed within 0.13 meV per atom in nine of ten, but about one magnetic run in fifty ended in another state."}, "notes": ["A learned potential took the relaxation's first steps, and DFT finished it. No distortion of lower symmetry was looked for, except any that an order of spins or orbitals brings, so the crystal may be unstable against one.", "The values with spin–orbit coupling rest on a further run, with no atom moved. All the others leave it out. In our tests on six compounds, our DFT code and VASP differed by 0.01 eV per atom on average in the coupling's effect on the formation energy.", "The hull is built from a list of measured and predicted phases of these elements, in the same method. Most of those were relaxed by a learned potential and then loosely by DFT, which in a few left the potential's cell as it was.", "The states at the Fermi level are averaged over about 0.1 eV.", "A label such as O1 counts that element's sites, in the structure's order.", "Our list of phases has no other structure of this formula, so none was compared.", "The relaxed crystal is itself among the listed phases, one from the Materials Project."], "caution": "Some of these results are doubtful; see the notes after them.", "values": {"formation_energy_eV_per_atom": -1.563, "energy_above_hull_meV_per_atom": 67, "cohesive_energy_eV_per_atom": 4.4, "band_gap_eV": 0.0, "states_at_fermi_level_per_eV_per_atom": 0.09, "unenhanced_sommerfeld_coefficient_mJ_per_K2_per_mol_of_atoms": 0.21, "density_g_per_cm3": 4.35, "volume_Å3_per_atom": 13.01, "magnetic_order": "none", "formation_energy_with_spin_orbit_eV_per_atom": -1.551, "band_gap_with_spin_orbit_eV": 0.0, "states_at_fermi_level_with_spin_orbit_per_eV_per_atom": 0.09, "dimensions_of_bonding": 3, "is_polar": false, "nearest_neighbours_Å": {"P–O": 1.53, "Te–O": 1.95}, "neighbours": {"P": "4 O (2 at 1.53 and 2 at 1.54 Å)", "Te": "6 O at 1.95 to 2.10 Å [TeO₆ octahedron]", "O1": "2 Te at 1.95 and 1.96 Å (147° apart)", "O2": "1 P at 1.54 Å and 1 Te at 2.04 Å (P–O–Te 141°)", "O3": "1 P at 1.54 Å and 1 Te at 2.10 Å (P–O–Te 140°)", "O4": "1 P at 1.53 Å and 1 Te at 2.06 Å (P–O–Te 140°)"}, "lowest_mixture_of_other_formulas": [{"formula": "P2Te2O9", "space_group": "Cc", "share_of_atoms": 0.929, "formation_energy_eV_per_atom": -1.753, "structure_is_from": "the Materials Project"}, {"formula": "O2", "space_group": "C2/m", "share_of_atoms": 0.071, "formation_energy_eV_per_atom": -0.028, "structure_is_from": "the Materials Project"}], "energy_above_that_mixture_meV_per_atom": 67}, "structure": {"cell": {"a": 7.498, "b": 6.55, "c": 7.416}, "sites": [["P", "4c", 0.1276, 0.25, 0.1327], ["Te", "4c", 0.371, 0.25, 0.749], ["O", "4c", 0.1204, 0.25, 0.6756], ["O", "4c", 0.2964, 0.25, 0.0136], ["O", "4c", 0.4543, 0.25, 0.479], ["O", "8d", 0.1305, 0.0645, 0.259]], "relaxed_in": "r²SCAN", "before_relaxation": {"source": "a calculated one from the Materials Project", "space_group": "Pnma", "cell": {"a": 7.481, "b": 6.531, "c": 7.391}, "sites": [["P", "4c", 0.1276, 0.25, 0.1333], ["Te", "4c", 0.3698, 0.25, 0.7487], ["O", "4c", 0.1192, 0.25, 0.6752], ["O", "4c", 0.2957, 0.25, 0.013], ["O", "4c", 0.4542, 0.25, 0.4782], ["O", "8d", 0.1314, 0.0644, 0.2595]]}}, "notes_on_the_results": {"notes": ["Through its 4 O, P shares corners with 4 Te. Through its 6 O, Te shares corners with 4 P and 2 Te (Te–O–Te 147°).", "The formation energy is relative to black P (measured enthalpies usually start from red P or else from white P, which lies higher), trigonal Te and O₂ molecules.", "No moments survive from a start with parallel spins.", "Its Fermi level lies about 2.2 eV below a gap of about 1.6 eV, with 4 holes between them for every 28 atoms.", "By the formula's charges, its Te has a partly filled s shell, so in the real crystal those ions may split into two valences and open a gap. In our tests BaBiO₃, SrBiO₃ and BiO₂ were metals with one Bi site, but had gaps in lower forms with two."]}, "run_times": {"relaxation_and_ground_state": ["The learned potential PET-MAD, first guess at the structure, which DFT may not use (28 atoms): 16 s on 4 vCPUs (AMD EPYC).", "Our DFT code, r²SCAN single point, 2 runs (28 atoms): 15 s (54 k-points, light settings) and 20 s (36 k-points, spin-polarised) on 4 vCPUs (AMD EPYC).", "Our DFT code, r²SCAN single point, 2 runs (28 atoms): 10 s (54 k-points, spin-polarised, light settings) and 17 s (250 k-points) on 16 vCPUs (AMD EPYC).", "Our DFT code, r²SCAN relaxation, 2 runs (28 atoms): 16 s (120 k-points, 6 steps) and 22 s (54 k-points, 7 steps) on 16 vCPUs.", "Our DFT code, r²SCAN single point with band energies (28 atoms, 128 k-points, bands at 138 k-points): 27 s on 16 vCPUs (AMD EPYC).", "Our DFT code, r²SCAN single point with density of states (28 atoms, 54 k-points, 432-point k-mesh for the density of states): 19 s on 16 vCPUs (AMD EPYC).", "Our DFT code, r²SCAN+SOC single point with density of states (28 atoms, 54 k-points, 432-point k-mesh for the density of states): 61 s on 16 vCPUs (AMD EPYC).", "Together these used 49 vCPU-minutes."]}}